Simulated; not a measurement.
{"formula": "UO2Br", "space_group": "Cmcm", "property": "effective masses", "method": {"name": "r²SCAN+rVV10 without spin–orbit coupling or phonons, as the bare bands' conductivity masses, averaged over each edge's carriers at 300 K", "program": "The DFT code and BoltzTraP2 26.3.1"}, "notes": ["The layers lie in the ac plane.", "A carrier's mass is the harmonic mean over directions.", "The distance to the next band is the least at one k-point, among the states within 0.1 eV of the edge.", "The masses are averaged over magnetic domains.", "The moments are held in their order, which a real crystal may have lost at 300 K. Another order, even of nearly the same energy, can halve or double a heavy mass.", "Values are capped at 50 mₑ. A heavier mass is only rough, and the interpolation's noise can make it far too light.", "In reality an actinide's 5f bands are much changed by spin–orbit coupling and by correlation, which are left out, so the figures for any edge that is made of them are only a rough guide.", "The remaining notes are on the crystal's structure and ground state.", "A partly filled 5f shell has several states in r²SCAN, and a calculation can end in one that is up to 0.1 eV per atom above the lowest, with another gap and another ranking of the magnetic orders.", "The ground state's moments on uranium are the spins alone, without the orbital moments that spin–orbit coupling brings. The real moments on uranium, and their order, may be quite different, or they may vanish.", "r²SCAN puts the filled 5f levels of uranium too high and the empty ones too low, so the real gap may be much wider than r²SCAN's, as it was by 1.5 to 2 eV in our tests of three dioxides.", "With spin–orbit coupling a gap in r²SCAN+rVV10 is usually too narrow, so it needn't be nearer the real one than the gap without.", "r²SCAN+rVV10 can choose the wrong magnetic order, or give one to a crystal that really has none."], "caution": "Some of these results are doubtful; see the notes after them.", "structure": {"cell": {"a": 4.114, "b": 20.158, "c": 4.001}, "sites": [["U", "4c", 0, 0.078, 0.25], ["O", "4c", 0, 0.5778, 0.25], ["O", "4c", 0, 0.9641, 0.25], ["Br", "4c", 0, 0.8143, 0.25]], "relaxed_in": "r²SCAN+rVV10", "starting_structure": "a measured one from the Crystallography Open Database"}, "values": {"electron_mass_mₑ": 22, "electron_masses_by_direction_mₑ": {"along a": 10, "along c": 37, "along b": "over 50"}, "electron_mass_within_layers_mₑ": 16, "electron_density_of_states_mass_mₑ": 15, "effective_density_of_conduction_states_at_300_K_per_cm3": 1.4e+21, "distance_to_the_next_conduction_band_of_its_spin_eV": 0.13, "hole_mass_mₑ": "over 50", "hole_masses_by_direction_mₑ": {"along c": 45, "along b": "over 50", "along a": "over 50"}, "hole_mass_within_layers_mₑ": "over 50", "hole_density_of_states_mass_mₑ": 24, "effective_density_of_valence_states_at_300_K_per_cm3": 2.9e+21, "distance_to_the_next_valence_band_of_its_spin_eV": 0.04}, "ground_state": {"method": "r²SCAN+rVV10", "program": "dft", "energy_above_hull_meV_per_atom": 0, "magnetic_order": "antiferromagnetic"}, "notes_on_the_results": {"notes": ["Electrons: 10.3 mₑ along a, 37.1 along c and 93 along b, with a harmonic mean of 22.2. Within the layers the mass runs from 10.3 mₑ along a to 37.1 along c, with a harmonic mean of 16.1. Their density-of-states mass, with all bands and valleys, is 14.9 mₑ. At the edge's own wavevector, the next band of its spin lies 0.20 eV higher. Among the states within 0.1 eV of the edge, that vertical distance falls to about 0.13 eV.", "Holes: 44.7 mₑ along c, 270 along b and 360 along a, with a harmonic mean of 100. Within the layers the mass runs from 44.7 mₑ along c to 360 along a, with a harmonic mean of 80, or 47.2 with the heavier counted as 50. Their density-of-states mass, with all bands and valleys, is 23.7 mₑ. At the edge's own wavevector, the next band of its spin lies 0.11 eV lower. Among the states within 0.1 eV of the edge, that vertical distance falls to about 0.04 eV.", "The gap of these bands, 1.01 eV, is well under HSE06's, 2.97, so their edges may be other states than the real ones, or have other shapes.", "The magnetic cell is twice as large as the crystal's primitive cell. That folds the bands, so the next band can be the same one, brought from another wavevector.", "The remaining notes are on the crystal's structure and ground state.", "In its magnetic order, a distortion shifts atoms by up to 0.06 Å, which is averaged out in the structure that is given."], "on_the_method": {"known_error": "We have no test on magnets or on bands as narrow as its electrons' and holes', whose masses depend strongly on the functional, and whose real carriers often hop as small polarons."}}, "run_times": {"this_property": ["r²SCAN+rVV10 single point with band energies, 5 runs (16 atoms, 120 k-points, spin-polarised): from 66 s (bands at 1 k-point) to 3.0 min (bands at 320 k-points) on 16 vCPUs, summing to 8.2 min.", "BoltzTraP2, band interpolation and Boltzmann transport (16 atoms, 16 bands, 130 irreducible k-points): 6 s on 4 vCPUs (AMD EPYC).", "Together these used 2.2 vCPU-hours."]}}